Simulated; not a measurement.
{"guest": "O", "face": "CoSi₂(111)", "about": "O on the face and between the atoms under it. That bears on whether it gathers at the face of a growing film of CoSi2, or is buried in it. The face was cut from the crystal with a = 5.35 Å, with Si outermost. ", "coverage": "2 O atoms in the cell, or 4.0 on each nm². One goes under the face while the others stay on their sites.", "method": "Plane-wave PAW DFT in VASP 6.6.1, with its usual datasets at 450 eV. rev-vdW-DF2 made the structures, from the proposals of the learned potential PET-MAD. RPBE, BEEF-vdW and r²SCAN+rVV10 are single points on those, with all lengths scaled to each one's own lattice. The face is an ideal one, in a small cell with no other defect, and energies are electronic unless they say otherwise. The slab is Co16Si32, 10.7 Å thick with its lowest 12 atoms held, in a cell of 0.50 nm² by 24.3 Å. Its k-mesh is 3×3 for structures and 5×5 for energies, which are extrapolated from a Gaussian smearing of 0.2 eV, and have a dipole correction. The slab's runs have no spin, and each state was tested for a magnet from one start in rev-vdW-DF2. Against rev-vdW-DF2's, lengths are +0.7% in RPBE, +0.2% in BEEF-vdW, -0.7% in r²SCAN+rVV10. A depth is measured from the surface that a ball of radius 4 Å traces as it rolls over the film's nuclei. An atom is on the face where that is negative, shallow down to 2.58 Å, and deep from there to 5.16 Å.", "search": "PET-MAD relaxed 64 layers on the lone atom's sites, and DFT 3 of them. The layer is the lowest whose atoms all stay apart and on the face. It was then lowered by 1 move of a single atom to a better site on the face. The atom that goes under is PET-MAD's most weakly bound, among those whose removal moves no other by over 0.9 Å, if there are any. PET-MAD relaxed 480 starts of that atom, on the face and under it, and found 79 minima that leave the other atoms on their sites. DFT relaxed the lowest few of each zone, and also started in up to three shallow holes where PET-MAD has no minimum. A zone's state is the lowest that ended there. Any structure in which whole planes of the film had slid was set aside, even if lower, since these values are for the unfaulted film. PET-MAD then tried 96 bands between near minima, and 48 pushes of the atom. A top is the highest saddle that DFT converged on the lowest route that was found between two states, and was followed down on both sides. A route may begin at any site on the face whose depth is less than −0.8 Å, since moves along the face are taken to be easier. A lower state or route may exist, and a hop this near the face needn't have the bulk's barrier. Last, as a test, each buried state with a film atom over 0.6 Å off its clean site was shaken at random, by about 0.08 Å an atom, and relaxed again. One such shake can miss an unstable state.", "known_errors": ["Our check against measurements, mostly quoted ones, had only lone atoms in pure metals, with no halogen and only two on a lattice site. It added the interstitials' zero-point energies. For the deepest H's energy against the enthalpy of solution in the bulk, in 14 cases (H), rev-vdW-DF2 was off by a mean 0.11 eV (24% of their mean size), and by 21% in the changes between them, which met our mark. The first figure is 42% in RPBE, 52% in BEEF-vdW and 23% in r²SCAN+rVV10. For the face's state against the deepest, beside the enthalpy of segregation, in 15 cases (C, S, Si and H), rev-vdW-DF2 was off by a mean 0.29 eV (23% of their mean size), and by 56% in the changes between them, which missed our mark. The first figure is 25% in RPBE, 25% in BEEF-vdW and 30% in r²SCAN+rVV10. Those on a lattice site were off by 0.70 eV (50%) and 0.75 eV (79%), against measurements that we had marked beforehand as weak.", "For the barriers against measured ones, most of which are of diffusion in the bulk and were set beside the inner hop's, in 15 cases (C, H, N and O), rev-vdW-DF2 was off by a mean 0.24 eV (18% of their mean size), and by 34% in the changes between them, which missed our mark. The first figure is 17% in RPBE, 19% in BEEF-vdW and 19% in r²SCAN+rVV10.", "In random samples, the differences between a case's states and tops moved by a mean 0.01 eV (1% of their mean size) and at most 0.10 eV, in 174 cases, with two more k-points each way in rev-vdW-DF2. Lone atoms' formation energies then moved by a mean 0.01 eV (1% of their mean size) and at most 0.14 eV, in 171 cases. The Bader charges' grid wasn't tested.", "Our DFT code, a second code with its own datasets, differed on the energies between states and tops by a mean 0.02 eV (1% of their mean size) and at most 0.14 eV, in 122 cases, and in r²SCAN+rVV10 by a mean 0.02 eV (1% of their mean size) and at most 0.15 eV, in 122 cases. It didn't repeat the formation energies.", "On lattice sites, a larger slab moved those differences in rev-vdW-DF2 by a mean 0.11 eV (13% of their mean size) and at most 0.53 eV, in 18 cases, and the formation energies by a mean 0.09 eV (5% of their mean size) and at most 0.59 eV, in 20 cases.", "Between the atoms, a larger slab moved those differences in rev-vdW-DF2 by a mean 0.08 eV (4% of their mean size) and at most 0.37 eV, in 9 cases, and the formation energies by a mean 0.05 eV (4% of their mean size) and at most 0.20 eV, in 9 cases.", "With three times the starts, on the same potential, 1 of 119 states and 1 of 15 tops were new or over 0.05 eV lower."], "states": {"on the face": {"mean_formation_energy_eV": {"from": "H2O less H2, in the gas", "rev-vdW-DF2": -0.3, "RPBE": 0.05, "BEEF-vdW": -0.22, "r²SCAN+rVV10": -0.3, "range": "0.35 eV, 161% of their mean size", "signs": "differ"}, "in_rev-vdW-DF2": {"depth_Å": -1.14, "height_over_the_clean_face's_outermost_atoms_Å": 1.1, "nearest_neighbours_Å": {"Si": [1.75, 1.79], "Co": [2.12]}, "nearest_other_guest_Å": 2.84, "bader_charge_e": -1.47, "largest_move_of_a_film_atom_Å": 0.72, "strain_energy_of_the_film_without_its_guests_on_the_structures_mesh_eV": 1.21, "wavenumbers_cm-1": "274 451 484", "it_and_its_neighbours_Å": "O 0.00 0.00 1.10; Si 1.18 -1.14 0.51; Si -0.50 1.47 0.22; Co -0.77 -0.60 -0.78; O 1.09 -2.62 1.13"}}, "shallow": {"energy_over_that_on_the_face_eV": {"rev-vdW-DF2": 1.45, "RPBE": 1.59, "BEEF-vdW": 1.59, "r²SCAN+rVV10": 1.6, "range": "0.15 eV, 10% of their mean size", "signs": "agree"}, "in_rev-vdW-DF2": {"height_over_the_clean_face's_outermost_atoms_Å": -1.66, "nearest_neighbours_Å": {"Si": [1.7, 1.72], "Co": [1.91]}, "nearest_other_guest_Å": 3.18, "bader_charge_e": -1.54, "largest_move_of_a_film_atom_Å": 0.73, "strain_energy_of_the_film_without_its_guests_on_the_structures_mesh_eV": 2.18, "wavenumbers_cm-1": "207 573 665", "it_and_its_neighbours_Å": "O 0.00 0.00 -1.66; Si 1.49 0.82 -1.56; Si -0.55 -0.37 -3.24; Co -0.80 -0.55 -0.01; O -0.61 0.71 1.38"}}, "deep": {"energy_over_that_on_the_face_eV": {"rev-vdW-DF2": 1.4, "RPBE": 1.5, "BEEF-vdW": 1.51, "r²SCAN+rVV10": 1.56, "range": "0.16 eV, 11% of their mean size", "signs": "agree"}, "in_rev-vdW-DF2": {"depth_Å": 3.18, "height_over_the_clean_face's_outermost_atoms_Å": -3.61, "nearest_neighbours_Å": {"Si": [1.7, 1.71], "Co": [1.88]}, "nearest_other_guest_Å": 5.92, "bader_charge_e": -1.55, "largest_move_of_a_film_atom_Å": 0.59, "strain_energy_of_the_film_without_its_guests_on_the_structures_mesh_eV": 2.32, "wavenumbers_cm-1": "240 643 707", "it_and_its_neighbours_Å": "O 0.00 0.00 -3.61; Si 0.90 -1.21 -2.83; Si 0.85 1.14 -4.56; Co -1.88 -0.04 -3.60; O -3.29 -0.22 1.32"}}}, "doubts": ["Some of these results are doubtful; see the notes after them."], "notes_on_the_results": {"doubts": ["The deep state has a whole plane of the film shifted sideways by 0.4 Å, so its energy may depend on the slab's size.", "The top before the shallow state has a whole plane of the film shifted sideways by 0.3 Å, so its energy may depend on the slab's size."]}, "run_times": ["rev-vdW-DF2 single points on a crystal at several volumes in VASP (3 atoms): 390 s on 16 vCPUs (AMD EPYC).", "RPBE single points on a crystal at several volumes in VASP (3 atoms): 37 s on 16 vCPUs (AMD EPYC).", "BEEF-vdW single points on a crystal at several volumes in VASP (3 atoms): 445 s on 16 vCPUs (AMD EPYC).", "r²SCAN+rVV10 single points on a crystal at several volumes in VASP (3 atoms): 148 s on 16 vCPUs (AMD EPYC).", "a search with the learned potential PET-MAD, 11 runs (48 to 50 atoms): 16 to 3,365 s each on 16 vCPUs (AMD EPYC, Intel Xeon).", "rev-vdW-DF2 relaxation of a slab in VASP, with the learned potential PET-MAD choosing the steps, 26 runs (48 to 50 atoms): 216 to 1,336 s each on 16 vCPUs (AMD EPYC, Intel Xeon).", "rev-vdW-DF2 single point on a slab in VASP, with Bader's charges by critic2, 10 runs (48 to 50 atoms): 355 to 706 s each on 16 vCPUs (AMD EPYC, Intel Xeon).", "RPBE, BEEF-vdW and r²SCAN+rVV10 single points on a slab in VASP, 6 runs (48 to 50 atoms): 1,640 to 2,949 s each on 16 vCPUs (AMD EPYC, Intel Xeon).", "rev-vdW-DF2 test for spin in VASP (48 atoms): 543 s on 16 vCPUs (Intel Xeon).", "rev-vdW-DF2 test for spin, force constants of a guest, and single point without it in VASP, 6 runs (50 atoms): 1,005 to 2,165 s each on 16 vCPUs (AMD EPYC, Intel Xeon).", "rev-vdW-DF2 search for a saddle in VASP, with the learned potential PET-MAD choosing the steps, 8 runs (50 atoms): 530 to 864 s each on 16 vCPUs (AMD EPYC, Intel Xeon).", "rev-vdW-DF2 relaxations from a saddle's two sides in VASP, with the learned potential PET-MAD choosing the steps, 2 runs (50 atoms): 895 to 1,741 s each on 16 vCPUs (AMD EPYC).", "rev-vdW-DF2 band between two minima in VASP, with the learned potential PET-MAD choosing the steps (50 atoms): 4,756 s on 32 vCPUs (AMD EPYC).", "rev-vdW-DF2 relaxation of a molecule, and its single points in four functionals, in VASP, 2 runs (2 to 3 atoms): 132 to 209 s each on 16 vCPUs (AMD EPYC)."]}